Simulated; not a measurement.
{"material": "amorphous Mg₀.₅Ti₀.₅O₁.₀₉N₀.₂₇ on GaN", "family": "amorphous insulators on GaN and silicon carbide", "design": {"channel": "GaN", "host": "Mg", "guest": "Ti", "share": 0.5, "nitrogen": 0.2}, "what": "one cell of amorphous Mg₀.₅Ti₀.₅O₁.₀₉N₀.₂₇", "formula": "Mg25Ti25N14O54", "method": "Quenched from the melt with the learned potential PET-MAD, which also gave the vibrations, and relaxed with its cell in r²SCAN (our DFT code). The gap with vibrations is from one snapshot, so its difference from the gap at rest is noisy. A gap is at Γ. It passes over one filled level for every 20 anions, and up to as many empty ones that are spread over fewer than ten atoms. The optical permittivity is from r²SCAN in VASP.", "check_against_measurements": {"summary": "Barriers for holes were compared with 18 photoemission values from three groups, mostly of simple oxides on GaN. A change of insulator within one group's values was 0.63 eV off, against 1.03 eV for predicting no change, but among the metal oxides alone it was hardly better than predicting no change. Barriers for electrons failed the same check (1.6 eV off, no better than no change), and oxynitrides, the interface's own dipole and the other properties are unchecked.", "properties": {"barrier for holes": {"bar": "missed, with an error in a change of 0.63 eV, where 0.5 was allowed and predicting no change gives 1.03", "least_change_taken_as_resolved": "0.65 eV"}}, "failed": {"barrier for electrons": "an error in a change of 1.63 eV, against a bar of 0.50 and 1.60 for predicting no change"}}, "known_limit": "Against 12 measured cases on GaN and SiC, ten of this method's conduction edges were within about 0.8 eV, as often high as low. MgO's was about 3 eV too low, and that of an oxide of Al and Ti 1.5 eV too high. So a change in the barrier for electrons between insulators was no better than predicting none.", "caveats": ["By our own rule, a cell is partly crystallised if its cations' strongest Bragg peak is over half a perfect crystal's. Glassy ones have 0.15 to 0.4 of it, and some lie between.", "The hybrid's gaps of these glasses can miss those of real films by about 2 eV either way. Silica's is 9.9 eV against a measured 8.9 (Afanas'ev and Stesmans, 2000), and MgO's barriers on GaN are 2.3 eV for holes and 0.1 for electrons, against a measured 1.2 and 2.8 (Supardan and colleagues, 2019)."], "quench_ps": 14.4, "partly_crystallised": false, "density_g_cm3": 3.576, "optical_permittivity_zz": 5.083, "gap_ev": {"r2scan": 2.175, "hse06": 3.087, "dielectric_dependent_pbe0": 3.411, "dielectric_dependent_pbe0_with_vibrations": 3.278}, "cations": {"Mg": {"anions_around": 5.4, "median_bond_angstrom": 2.088}, "Ti": {"anions_around": 5.4, "median_bond_angstrom": 1.946}}, "largest_force_left_ev_angstrom": 0.043, "structure_from_learned_potential": {"lattice_angstrom": [[11.026, 0.0, 0.0], [0.0, 11.026, 0.0], [0.0, 0.0, 11.026]], "sites_fractional": [["O", 0.3273, 0.4564, 0.1921], ["Ti", 0.2906, 0.5241, 0.4524], ["O", 0.0111, 0.9777, 0.3907], ["O", 0.825, 0.0777, 0.7949], ["O", 0.497, 0.3796, 0.6661], ["N", 0.3021, 0.5834, 0.6135], ["Mg", 0.4778, 0.0571, 0.2564], ["Mg", 0.1994, 0.522, 0.7648], ["Ti", 0.1806, 0.9122, 0.0762], ["O", 0.683, 0.3577, 0.4181], ["O", 0.9258, 0.6303, 0.0436], ["Ti", 0.1464, 0.6769, 0.2438], ["Mg", 0.1315, 0.9054, 0.8181], ["O", 0.1963, 0.2624, 0.0321], ["Mg", 0.4914, 0.5594, 0.6176], ["Mg", 0.4322, 0.0429, 0.5155], ["Mg", 0.7702, 0.6591, 0.9285], ["Mg", 0.4302, 0.3289, 0.2629], ["Mg", 0.5861, 0.7827, 0.4596], ["O", 0.4085, 0.7461, 0.8444], ["O", 0.786, 0.441, 0.6755], ["O", 0.3677, 0.1587, 0.6483], ["Mg", 0.8149, 0.3368, 0.5354], ["O", 0.5536, 0.9362, 0.124], ["Mg", 0.536, 0.2621, 0.9775], ["O", 0.5152, 0.9686, 0.8006], ["Ti", 0.5738, 0.7741, 0.7637], ["Mg", 0.0928, 0.2742, 0.8801], ["Ti", 0.6722, 0.4501, 0.086], ["O", 0.5631, 0.6737, 0.3033], ["N", 0.0813, 0.0457, 0.1195], ["O", 0.967, 0.2938, 0.7426], ["Ti", 0.4558, 0.5968, 0.9221], ["O", 0.5694, 0.4507, 0.2178], ["Ti", 0.9217, 0.4688, 0.7626], ["Mg", 0.6523, 0.086, 0.7433], ["O", 0.4607, 0.9087, 0.3982], ["O", 0.387, 0.1982, 0.8825], ["N", 0.1626, 0.7125, 0.7932], ["Ti", 0.7148, 0.9815, 0.1676], ["Ti", 0.6471, 0.5327, 0.3822], ["Ti", 0.3618, 0.0341, 0.7968], ["N", 0.6743, 0.0912, 0.2974], ["O", 0.2529, 0.0149, 0.4326], ["O", 0.4526, 0.4684, 0.4143], ["N", 0.0627, 0.4856, 0.9091], ["N", 0.1213, 0.5616, 0.3785], ["O", 0.2159, 0.3383, 0.7457], ["O", 0.1687, 0.6476, 0.0774], ["Mg", 0.0758, 0.6458, 0.5406], ["Ti", 0.3068, 0.1407, 0.0525], ["O", 0.7918, 0.5968, 0.34], ["O", 0.4732, 0.7742, 0.6198], ["O", 0.9032, 0.671, 0.8015], ["O", 0.6999, 0.6202, 0.0884], ["O", 0.3028, 0.044, 0.1901], ["N", 0.0917, 0.1345, 0.5801], ["Ti", 0.0686, 0.6658, 0.9291], ["Ti", 0.7126, 0.0561, 0.4605], ["Mg", 0.6036, 0.7575, 0.144], ["Ti", 0.1388, 0.9716, 0.5678], ["O", 0.0647, 0.4014, 0.1696], ["Ti", 0.0904, 0.4, 0.3535], ["N", 0.3189, 0.6717, 0.326], ["O", 0.7985, 0.0464, 0.0426], ["Mg", 0.8882, 0.8325, 0.3841], ["O", 0.0541, 0.8539, 0.9717], ["O", 0.6418, 0.2369, 0.8364], ["O", 0.1315, 0.1974, 0.3081], ["O", 0.9092, 0.2051, 0.2526], ["O", 0.6831, 0.279, 0.0804], ["O", 0.9489, 0.2672, 0.0055], ["O", 0.9964, 0.9251, 0.6824], ["Ti", 0.9636, 0.1166, 0.7133], ["O", 0.6262, 0.7805, 0.9274], ["Mg", 0.6477, 0.4138, 0.7911], ["Mg", 0.5308, 0.2948, 0.5014], ["Mg", 0.0943, 0.3322, 0.6048], ["Ti", 0.8401, 0.6696, 0.1964], ["N", 0.2616, 0.9469, 0.6931], ["O", 0.4499, 0.6678, 0.0804], ["Mg", 0.2545, 0.1958, 0.4481], ["Ti", 0.1386, 0.0186, 0.29], ["O", 0.6296, 0.6095, 0.5213], ["Mg", 0.4738, 0.8796, 0.9696], ["O", 0.8348, 0.1499, 0.5348], ["Mg", 0.7824, 0.202, 0.9467], ["O", 0.5769, 0.5992, 0.7785], ["N", 0.1914, 0.8524, 0.2432], ["O", 0.8067, 0.4604, 0.9168], ["Mg", 0.9749, 0.1617, 0.424], ["Ti", 0.033, 0.221, 0.1519], ["O", 0.7221, 0.8269, 0.7002], ["Mg", 0.9555, 0.0106, 0.9773], ["O", 0.7352, 0.8951, 0.463], ["N", 0.2205, 0.3695, 0.4628], ["Ti", 0.8821, 0.7926, 0.6818], ["O", 0.593, 0.1053, 0.5687], ["O", 0.9733, 0.346, 0.4591], ["Ti", 0.9383, 0.4507, 0.0375], ["O", 0.9219, 0.7345, 0.5397], ["Ti", 0.4297, 0.5848, 0.2299], ["O", 0.5552, 0.4481, 0.9559], ["O", 0.9874, 0.7247, 0.267], ["O", 0.0636, 0.0894, 0.8464], ["Mg", 0.7415, 0.2664, 0.2541], ["N", 0.2039, 0.7943, 0.521], ["Ti", 0.2951, 0.7509, 0.6709], ["Mg", 0.2161, 0.4547, 0.0526], ["O", 0.4421, 0.21, 0.1208], ["O", 0.8262, 0.4394, 0.1649], ["O", 0.4279, 0.1936, 0.3894], ["Ti", 0.304, 0.8332, 0.3868], ["O", 0.3268, 0.5047, 0.9016], ["N", 0.7763, 0.8269, 0.2079], ["N", 0.2988, 0.9776, 0.9548], ["O", 0.0418, 0.5081, 0.6554], ["Ti", 0.3723, 0.2924, 0.7404]]}, "structure_after_r2scan": {"lattice_angstrom": [[11.231, -0.102, -0.119], [-0.102, 10.868, 0.146], [-0.119, 0.146, 10.902]], "sites_fractional": [["O", 0.3307, 0.4524, 0.1934], ["Ti", 0.2909, 0.527, 0.4592], ["O", 0.0145, 0.9734, 0.3961], ["O", 0.8316, 0.069, 0.7993], ["O", 0.5, 0.3824, 0.668], ["N", 0.31, 0.5784, 0.6235], ["Mg", 0.4757, 0.054, 0.2547], ["Mg", 0.1966, 0.5209, 0.7695], ["Ti", 0.1761, 0.9192, 0.0772], ["O", 0.6834, 0.3566, 0.4255], ["O", 0.9247, 0.6316, 0.0408], ["Ti", 0.1424, 0.6778, 0.2418], ["Mg", 0.135, 0.9102, 0.8188], ["O", 0.1977, 0.2627, 0.0311], ["Mg", 0.4965, 0.5661, 0.6199], ["Mg", 0.4336, 0.0407, 0.5173], ["Mg", 0.7633, 0.6569, 0.9175], ["Mg", 0.4366, 0.325, 0.2589], ["Mg", 0.5838, 0.7841, 0.4566], ["O", 0.4085, 0.7435, 0.8417], ["O", 0.7883, 0.4423, 0.6737], ["O", 0.3661, 0.1653, 0.6399], ["Mg", 0.8211, 0.3358, 0.5376], ["O", 0.5511, 0.9356, 0.1242], ["Mg", 0.5417, 0.2556, 0.9735], ["O", 0.512, 0.9701, 0.8003], ["Ti", 0.5725, 0.7819, 0.7658], ["Mg", 0.0899, 0.2756, 0.8806], ["Ti", 0.6687, 0.4476, 0.089], ["O", 0.5656, 0.6755, 0.301], ["N", 0.0729, 0.0445, 0.121], ["O", 0.9658, 0.2929, 0.7366], ["Ti", 0.4551, 0.5926, 0.924], ["O", 0.5733, 0.4466, 0.2225], ["Ti", 0.9241, 0.4729, 0.7591], ["Mg", 0.6585, 0.0786, 0.7488], ["O", 0.457, 0.9106, 0.3959], ["O", 0.3902, 0.2038, 0.8767], ["N", 0.1663, 0.7133, 0.7962], ["Ti", 0.7101, 0.9831, 0.167], ["Ti", 0.6493, 0.5342, 0.3859], ["Ti", 0.3626, 0.0369, 0.7939], ["N", 0.6733, 0.0915, 0.2994], ["O", 0.2517, 0.0142, 0.4336], ["O", 0.45, 0.4808, 0.415], ["N", 0.0574, 0.4854, 0.9076], ["N", 0.1231, 0.562, 0.3775], ["O", 0.2124, 0.3377, 0.7481], ["O", 0.166, 0.6447, 0.0779], ["Mg", 0.0658, 0.6483, 0.5301], ["Ti", 0.3104, 0.1457, 0.0482], ["O", 0.7921, 0.596, 0.3405], ["O", 0.4757, 0.7756, 0.618], ["O", 0.9034, 0.6732, 0.7965], ["O", 0.7038, 0.6185, 0.0835], ["O", 0.2959, 0.0489, 0.188], ["N", 0.0924, 0.1331, 0.5813], ["Ti", 0.0678, 0.6678, 0.9269], ["Ti", 0.7118, 0.0555, 0.4637], ["Mg", 0.6067, 0.7536, 0.1359], ["Ti", 0.1358, 0.9706, 0.5661], ["O", 0.0643, 0.4006, 0.1692], ["Ti", 0.0929, 0.3982, 0.3521], ["N", 0.3172, 0.6737, 0.3229], ["O", 0.7962, 0.0463, 0.0429], ["Mg", 0.8839, 0.8349, 0.3791], ["O", 0.0534, 0.8544, 0.9692], ["O", 0.6482, 0.2324, 0.8359], ["O", 0.1298, 0.1971, 0.31], ["O", 0.9083, 0.1992, 0.2535], ["O", 0.6855, 0.2767, 0.0814], ["O", 0.9489, 0.2661, 0.0028], ["O", 0.9987, 0.9216, 0.6815], ["Ti", 0.9648, 0.1153, 0.7127], ["O", 0.6221, 0.7859, 0.9326], ["Mg", 0.6519, 0.414, 0.7901], ["Mg", 0.5364, 0.2876, 0.5097], ["Mg", 0.0944, 0.3332, 0.6055], ["Ti", 0.841, 0.6701, 0.1943], ["N", 0.2642, 0.9474, 0.6909], ["O", 0.4505, 0.6667, 0.0792], ["Mg", 0.2599, 0.1961, 0.4519], ["Ti", 0.1367, 0.0198, 0.2919], ["O", 0.6343, 0.6125, 0.5239], ["Mg", 0.4644, 0.8727, 0.9728], ["O", 0.8383, 0.1462, 0.5353], ["Mg", 0.7851, 0.2053, 0.9488], ["O", 0.5828, 0.6037, 0.7838], ["N", 0.1902, 0.8542, 0.2432], ["O", 0.8056, 0.4598, 0.9133], ["Mg", 0.9758, 0.1585, 0.4243], ["Ti", 0.0283, 0.2191, 0.1517], ["O", 0.722, 0.8335, 0.7085], ["Mg", 0.9463, 0.0061, 0.9698], ["O", 0.7355, 0.8933, 0.4656], ["N", 0.2215, 0.3696, 0.4674], ["Ti", 0.8771, 0.7965, 0.6763], ["O", 0.5949, 0.1029, 0.5714], ["O", 0.9751, 0.3458, 0.4561], ["Ti", 0.9327, 0.4536, 0.0368], ["O", 0.9173, 0.7361, 0.5359], ["Ti", 0.4269, 0.5854, 0.2384], ["O", 0.5552, 0.4434, 0.9557], ["O", 0.9864, 0.7261, 0.2651], ["O", 0.0647, 0.0896, 0.8468], ["Mg", 0.7474, 0.2687, 0.2578], ["N", 0.2029, 0.7892, 0.5217], ["Ti", 0.2943, 0.747, 0.6754], ["Mg", 0.2142, 0.4542, 0.0561], ["O", 0.4487, 0.2061, 0.1191], ["O", 0.8273, 0.4363, 0.1668], ["O", 0.4299, 0.1938, 0.3905], ["Ti", 0.3018, 0.8332, 0.3888], ["O", 0.3253, 0.5018, 0.9068], ["N", 0.7757, 0.8273, 0.2065], ["N", 0.2963, 0.9817, 0.9534], ["O", 0.0429, 0.5113, 0.6516], ["Ti", 0.3677, 0.2995, 0.7338]]}, "run_times": ["r²SCAN and HSE06 on the channel's crystal in our DFT code (4 atoms): 11 s on 16 vCPUs (Intel Xeon).", "melt, quench and vibrations of the glass with PET-MAD, 6 runs (118 atoms): 1,905 to 3,547 s each on 4 vCPUs (AMD EPYC).", "r²SCAN relaxation of the glass in our DFT code, 6 runs (118 atoms): 216 to 549 s each on 16 vCPUs (AMD EPYC).", "levels of the glass in our DFT code, once with HSE06 and twice with dielectric-dependent PBE0, 6 runs (118 atoms): 353 to 634 s each on 16 vCPUs (AMD EPYC).", "melt and quench of the insulator on the channel with PET-MAD, 10 runs (299 atoms): 1,092 to 2,667 s each on 16 vCPUs (AMD EPYC).", "r²SCAN relaxation of the stack in our DFT code, 10 runs (389 atoms): 417 to 727 s each on 16 vCPUs (AMD EPYC, Intel Xeon)."]}